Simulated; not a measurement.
{"formula": "PtIn6Ge2", "space_group": "P-62m", "property": "orbital make-up of the electronic states", "method": {"name": "r²SCAN, with Löwdin's projections of the states", "program": "our DFT code", "known_error": "In our tests on 61 crystals, our DFT code and VASP agreed within 0.05 eV on a centre and 1 point on a share nine times in ten, but another choice of orbitals often changes a share by 10 to 60% of itself, and typically moves a centre by 0.1 eV, or by 0.3 for an early metal's d and 0.7 for a metal's p."}, "notes": ["Our DFT code projects the states on free atoms' orbitals, made orthogonal by Löwdin's method, and our own script averages over energy, so counts and shares are approximate.", "A shell's centre is the mean energy of the middle 80% of its filled states, over all its element's atoms, and its marks are the means around their 10% and 90% points. Its count includes its share of the bonds, so a formally empty shell has one too.", "Energies are from the Fermi level, and states are counted down to −12 eV, or −17 for In 5s, In 5p, Ge 4s and Ge 4p. A shell may have gaps between its marks, so its centre is a mean and needn't be a level. Weight in a distant band can pull a mark far out, and the centre too.", "Densities of states are of both spins, and are converged to about 5%, except beside narrow peaks and in dips. Those at the Fermi level are averaged over about 0.1 eV, so beside a steep edge they take in its tail.", "The rest of the states lies in shells that aren't named, such as most elements' outer s, or in no orbital, as between the atoms. Most metals' empty p shells aren't projected on, so their neighbours' counts and shares take in part of that weight.", "These states are calculated without spin–orbit coupling, which would split In 5p and Pt 5d."], "structure": {"cell": {"a": 7.44, "c": 4.243}, "sites": [["Pt", "1a", 0, 0, 0], ["In", "3f", 0.3864, 0, 0], ["In", "3g", 0.7463, 0, 0.5], ["Ge", "2d", "1/3", "2/3", 0.5]], "relaxed_in": "r²SCAN", "starting_structure": "a calculated one from the Alexandria database"}, "values": {"filled_shells": {"Pt 5d": {"electrons_per_atom": 9.0, "centre_eV": -3.74, "lower_mark_eV": -5.2, "upper_mark_eV": -2.2}, "In 5s": {"electrons_per_atom": 1.2, "centre_eV": -4.93, "lower_mark_eV": -9.2, "upper_mark_eV": -1.0}, "In 5p": {"electrons_per_atom": 1.7, "centre_eV": -4.26, "lower_mark_eV": -9.5, "upper_mark_eV": -0.8}, "Ge 4s": {"electrons_per_atom": 1.5, "centre_eV": -8.09, "lower_mark_eV": -10.6, "upper_mark_eV": -3.1}, "Ge 4p": {"electrons_per_atom": 2.8, "centre_eV": -3.15, "lower_mark_eV": -7.0, "upper_mark_eV": -0.7}}, "states_at_the_fermi_level_per_eV_per_atom": 0.4, "mean_states_per_eV_per_atom_in_ranges_from_the_fermi_level": {"−1.5 to 0 eV": 0.38, "−0.3 to 0 eV": 0.34, "0 to 0.3 eV": 0.4, "0 to 1.5 eV": 0.39}, "shares_at_the_fermi_level_percent": {"In 5p": 35, "In 5s": 27, "Ge 4p": 23, "Pt 5d": 6, "Ge 4s": 5, "the rest": 4}, "states_at_the_fermi_level_per_eV_per_atom_of_its_element": {"Pt 5d": 0.22, "In 5s": 0.16, "In 5p": 0.21, "Ge 4s": 0.095, "Ge 4p": 0.41}}, "ground_state": {"method": "r²SCAN", "program": "our DFT code", "energy_above_hull_meV_per_atom": 107, "magnetic_order": "none"}, "notes_on_the_results": {"notes": ["Within 1.5 eV of the Fermi level the density of states, per eV and atom and averaged over about 0.1 eV, is highest (0.45) at +1.05 eV. Within 1.5 eV of the Fermi level it is lowest (0.30) at −0.40 eV."]}, "run_times": {"this_property": ["Our DFT code, r²SCAN single point with density of states (9 atoms, 324 k-points, 1,600-point k-mesh for the density of states): 63 s on 16 vCPUs (Intel Xeon)."]}}